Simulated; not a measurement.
{"formula": "C5H6F6O2", "space_group": "P1", "property": "effective masses", "method": {"name": "r²SCAN+rVV10 without spin–orbit coupling or phonons, as the bare bands' conductivity masses, averaged over each edge's carriers at 300 K", "program": "The DFT code and BoltzTraP2 26.3.1"}, "notes": ["A carrier's mass is the harmonic mean over directions.", "The distance to the next band is the least at one k-point, among the states within 0.1 eV of the edge.", "A density-of-states mass gives the effective density of states at 300 K, and can lie under the conductivity mass where a band isn't parabolic.", "Values are capped at 50 mₑ. A heavier mass is only rough, and the interpolation's noise can make it far too light.", "Coordinates of k are in the reciprocal axes of the conventional cell.", "The remaining notes are on the crystal's structure and ground state.", "In a crystal of molecules, the gap in r²SCAN+rVV10 was typically 35 to 45% narrower than by G₀W₀ in our tests."], "caution": "Some of these results are doubtful; see the notes after them.", "values": {"electron_mass_mₑ": 1.2, "electron_masses_by_direction_mₑ": {"at 39° from the normal to the ab plane": 0.84, "at 3° from a": 0.94, "at 39° from b": 6.6}, "electron_density_of_states_mass_mₑ": 1.6, "effective_density_of_conduction_states_at_300_K_per_cm3": 5e+19, "conduction_bottom_at": "Γ", "distance_to_the_next_conduction_band_eV": 0.15, "hole_mass_mₑ": 26, "hole_masses_by_direction_mₑ": {"at 12° from the normal to the ab plane": 12, "along a": 43, "at 12° from b": "over 50"}, "hole_density_of_states_mass_mₑ": 13, "effective_density_of_valence_states_at_300_K_per_cm3": 1.2e+21, "valence_top_at": "zone-boundary point k = (0, 0.5, 0)", "distance_to_the_next_valence_band_eV": 0.01}, "structure": {"cell": {"a": 4.724, "b": 5.581, "c": 13.094, "alpha": 84.44, "beta": 88.03, "gamma": 87.24}, "sites": [["C", "1a", 0, 0, 0], ["C", "1a", 0.052, 0.9573, 0.1163], ["C", "1a", 0.2053, 0.7174, 0.1474], ["C", "1a", 0.2722, 0.7271, 0.6497], ["C", "1a", 0.4075, 0.9656, 0.6179], ["C", "1a", 0.4795, 0.0036, 0.5016], ["C", "1a", 0.568, 0.2564, 0.4573], ["C", "1a", 0.6892, 0.2613, 0.348], ["C", "1a", 0.7849, 0.2691, 0.8503], ["C", "1a", 0.9029, 0.2576, 0.9574], ["H", "1a", 0.0664, 0.6246, 0.2867], ["H", "1a", 0.0814, 0.5742, 0.123], ["H", "1a", 0.075, 0.721, 0.6095], ["H", "1a", 0.3869, 0.6399, 0.79], ["H", "1a", 0.4131, 0.712, 0.1088], ["H", "1a", 0.4181, 0.5824, 0.6273], ["H", "1a", 0.5373, 0.1813, 0.3015], ["H", "1a", 0.5614, 0.5845, 0.2924], ["H", "1a", 0.5913, 0.1701, 0.8541], ["H", "1a", 0.8869, 0.1528, 0.3478], ["H", "1a", 0.8981, 0.591, 0.795], ["H", "1a", 0.941, 0.1813, 0.8007], ["O", "1a", 0.2134, 0.7065, 0.7564], ["O", "1a", 0.2398, 0.6932, 0.2546], ["O", "1a", 0.7441, 0.4991, 0.3096], ["O", "1a", 0.7198, 0.5098, 0.8133], ["F", "1a", 0.1321, 0.3985, 0.9548], ["F", "1a", 0.1985, 0.143, 0.1448], ["F", "1a", 0.2362, 0.154, 0.6446], ["F", "1a", 0.2433, 0.9393, 0.9488], ["F", "1a", 0.2498, 0.9497, 0.4504], ["F", "1a", 0.3341, 0.4096, 0.4586], ["F", "1a", 0.6525, 0.974, 0.6695], ["F", "1a", 0.6932, 0.8425, 0.4812], ["F", "1a", 0.7086, 0.3464, 0.0246], ["F", "1a", 0.7572, 0.335, 0.5211], ["F", "1a", 0.801, 0.8469, 0.9785], ["F", "1a", 0.7949, 0.9657, 0.1669]], "relaxed_in": "r²SCAN+rVV10", "starting_structure": "a measured one from the Crystallography Open Database"}, "ground_state": {"method": "r²SCAN+rVV10", "program": "dft", "energy_above_hull_meV_per_atom": 245, "magnetic_order": "none"}, "notes_on_the_results": {"notes": ["Holes, whose edge lies at the zone-boundary point k = (0, 0.5, 0): 12.5 mₑ at 12° from the normal to the ab plane, 43.2 along a and 79 at 12° from b, with a harmonic mean of 26.0. Their density-of-states mass, with all bands and valleys, is 13.1 mₑ. At the edge's own wavevector, the next band lies 0.13 eV lower. Among the states within 0.1 eV of the edge, that vertical distance falls to about 0.01 eV.", "The remaining notes are on the crystal's structure and ground state.", "Its volume ends 7% smaller than in the measured structure from which it began. The calculation leaves out thermal and zero-point expansion."], "on_the_method": {"known_error": "We have no test on crystals of molecules or on bands as narrow as its holes', whose masses depend strongly on the functional, and whose real carriers often hop as small polarons."}}, "run_times": {"this_property": ["r²SCAN+rVV10 single point with band energies, 5 runs (38 atoms, 32 k-points): from 38 s (bands at 82 k-points) to 96 s (bands at 320 k-points) on 16 vCPUs, summing to 6.6 min.", "BoltzTraP2, band interpolation and Boltzmann transport (38 atoms, 6 bands, 605 irreducible k-points): 8 s on 4 vCPUs (AMD EPYC).", "Together these used 1.8 vCPU-hours."]}}